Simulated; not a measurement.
{"formula": "HfAl2", "space_group": "P6_3/mmc", "property": "surface energy and work function", "of": {"face": "(1 0 -1 1)", "termination": "half a plane of Al, with 2 Al at 0.32 Å beneath it as cut"}, "method": {"name": "r²SCAN on a slab", "program": "dft", "known_error": "In our r²SCAN tests, work functions were 0.2 eV too low on average and up to 0.7 (37 faces of 16 crystals), and five elements' mean surface energies within 21% of measurement; compounds' are untested."}, "notes": ["The surface stress is rough: in our test on one face of a metal, it went from 0.8 to 1.9 N/m with the mesh and the thickness.", "The cut leaves half of one plane on each side, and a face that ends in a whole plane can have very different values.", "The cut breaks 37.2 Hf–Al (3.07 to 3.09 Å), 13.7 Al–Al (2.55 to 2.66 Å) and 5.9 Hf–Hf (3.22 Å) bonds per nm², for the two new faces together.", "The slab is bare and stoichiometric. A learned potential (PET-OMat) chose its cut and starting positions, from which r²SCAN relaxed it. A reconstruction may have been missed, and no other thickness was tried.", "The values leave out spin–orbit coupling."], "caution": "The crystal's structure or ground state is in some doubt; see the notes after the results.", "structure": {"cell": {"a": 5.232, "c": 8.645}, "sites": [["Hf", "4f", "1/3", "2/3", 0.0643], ["Al", "2a", 0, 0, 0], ["Al", "6h", 0.8292, 0.6584, 0.25]], "relaxed_in": "r²SCAN", "starting_structure": "a calculated one from the Materials Project", "slab": {"atoms": 72, "thickness_A": 12.0, "surface_cell": {"a": 10.11, "b": 10.46, "gamma": 105.0}}}, "values": {"surface_energy_J_per_m2": 1.9, "work_function_eV": 4.12, "tensile_surface_stress_averaged_over_directions_N_per_m": 2.4, "outer_atoms_move_out_from_slab_middle_A": {"Al": -0.21}}, "ground_state": {"method": "r²SCAN", "program": "dft", "energy_above_hull_meV_per_atom": 0, "magnetic_order": "none"}, "notes_on_the_results": {"notes": ["Another cut of this face gives 1.85 J/m², as the mean of its two sides.", "Another cut of this face gives 1.84 J/m², as the mean of its two sides.", "The remaining notes are on the crystal's structure and ground state.", "Learned potentials relaxed some other structures of this formula and put them higher, and DFT didn't calculate them, so one may still be lower."]}, "run_times": {"this_property": ["The learned potential PET-OMat, first guess at the structure, which DFT may not use (12 atoms): 8 s on 4 vCPUs (Intel Xeon).", "The learned potential PET-OMat, screening and relaxations of candidate slabs, 3 runs (at most 112 atoms): from 62 s (1 face) to 3.2 min (12 faces) on 16 vCPUs, summing to 5.5 min.", "r²SCAN relaxation in a fixed cell (24 atoms, 49 k-points, cell with vacuum, 5 steps): 56 s on 4 vCPUs (Intel Xeon 6975P-C).", "r²SCAN relaxation in a fixed cell (36 atoms, 35 k-points, cell with vacuum, 4 steps): 4 s on one H100 GPU.", "r²SCAN relaxation in a fixed cell, 4 runs (cell with vacuum): from 71 s to 3.5 min (both of those: 72 atoms, 16 k-points, 5 steps) on 16 vCPUs, summing to 8.1 min.", "r²SCAN single point, 5 runs: from 15 s (12 atoms, 968 k-points) to 8.4 min (24 atoms, 612 k-points) on 4 vCPUs, summing to 14 min.", "r²SCAN single point, 5 runs: from 62 s (12 atoms, 1,122 k-points) to 5.3 min (72 atoms, 36 k-points, cell with vacuum) on 16 vCPUs (Intel Xeon), summing to 14 min.", "Together these used 8.5 vCPU-hours and 4 s of an H100.", "These runs were for 6 cuts of its faces together."]}}